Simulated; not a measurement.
{"formula": "Ba2EuNbO6", "space_group": "C2/c", "property": "orbital make-up of the electronic states", "method": {"name": "r²SCAN, with Löwdin's projections of the states", "program": "our DFT code", "known_error": "In our tests on 61 crystals, our DFT code and VASP agreed within 0.05 eV on a centre and 1 point on a share nine times in ten, but another choice of orbitals often changes a share by 10 to 60% of itself, and typically moves a centre by 0.1 eV, or by 0.3 for an early metal's d and 0.7 for a metal's p."}, "notes": ["Our DFT code projects the states on free atoms' orbitals, made orthogonal by Löwdin's method, and our own script averages over energy, so counts and shares are approximate.", "A shell's centre is the mean energy of the middle 80% of its filled states, over all its element's atoms, and its marks are the means around their 10% and 90% points. Its count includes its share of the bonds, so a formally empty shell has one too.", "What a shell has below the lowest energy that is counted, as in the 2s bands of N, O and F, is left out, so its count can be short.", "Energies are from the valence-band top, and states are counted down to −12 eV, or −17 for Ba 5p. A shell may have gaps between its marks, so its centre is a mean and needn't be a level. Weight in a distant band can pull a mark far out, and the centre too.", "The shares of the highest filled and the lowest empty state are means over any states that are degenerate with them. Those within 0.3 eV can differ, since a flatter band nearby can outweigh that state.", "The rest of the states lies in shells that aren't named, such as most elements' outer s, or in no orbital, as between the atoms. Most metals' empty p shells aren't projected on, so their neighbours' counts and shares take in part of that weight.", "The empty d shell of Ba is projected on for the shares, and not for the counts.", "The d shells of Ba and Eu are wide enough to take in part of the neighbours' states, so their weight in the filled states can be too high.", "These states are calculated without spin–orbit coupling, which would split Ba 5p and Eu 4f.", "The remaining notes are on the crystal's structure and ground state.", "The crystal's structure is within 0.1 Å of space group C2/m.", "r²SCAN puts Eu's filled 4f levels too high, which narrows the gap of a compound of divalent Eu or closes it, and its volume can be 5% too small. It also binds trivalent Eu too weakly, by about 0.6 eV for each Eu atom beyond its usual error, in our test against measurement.", "Beside the open 4f shell of trivalent Ce, Eu or Yb, the gap in r²SCAN usually opens at the 4f levels, and was 4 to 8 times too narrow in our tests on five oxides.", "r²SCAN can choose the wrong magnetic order, or give one to a crystal that really has none."], "caution": "The crystal's structure or ground state is in some doubt; see the notes after the results.", "values": {"filled_shells": {"Ba 5p": {"electrons_per_atom": 5.9, "centre_eV": -11.29, "lower_mark_eV": -11.5, "upper_mark_eV": -10.5}, "Eu 5d": {"electrons_per_atom": 1.4, "centre_eV": -2.93, "lower_mark_eV": -7.4, "upper_mark_eV": -1.6}, "Eu 4f": {"electrons_per_atom": 6.2, "centre_eV": -0.89, "lower_mark_eV": -1.9, "upper_mark_eV": -0.2}, "Nb 4d": {"electrons_per_atom": 2.6, "centre_eV": -3.76, "lower_mark_eV": -4.4, "upper_mark_eV": -3.2}, "O 2p": {"electrons_per_atom": 5.0, "centre_eV": -2.24, "lower_mark_eV": -4.0, "upper_mark_eV": -1.0}}, "shares_within_0.3_eV_of_the_valence_band_top_percent": {"Eu 4f": 73, "O 2p": 23, "Nb 4d": 1, "the rest": 2}, "shares_within_0.3_eV_of_the_conduction_band_bottom_percent": {"Eu 4f": 85, "O 2p": 12, "Nb 4d": 1, "the rest": 2}, "shares_of_the_highest_filled_state_percent": {"Eu 4f": 58, "O 2p": 38, "Ba 5d": 2, "the rest": 2}, "shares_of_the_lowest_empty_state_percent": {"Eu 4f": 91, "O 2p": 6, "Nb 4d": 1, "the rest": 2}, "other_spins_edge_below_the_valence_band_top_eV": 0.72, "other_spins_edge_above_the_conduction_band_bottom_eV": 2.44, "top_and_bottom_have_opposite_spins": false}, "structure": {"cell": {"a": 10.459, "b": 6, "c": 10.416, "beta": 108.93}, "sites": [["Ba", "8f", 0.1231, 0.2493, 0.6243], ["Eu", "4c", 0.25, 0.25, 0], ["Nb", "4e", 0, 0.249, 0.25], ["O", "8f", 0.1007, 0.0141, 0.3802], ["O", "8f", 0.1019, 0.484, 0.3788], ["O", "8f", 0.1428, 0.2468, 0.1606]], "relaxed_in": "r²SCAN", "starting_structure": "a calculated one from the Materials Project"}, "ground_state": {"method": "r²SCAN", "program": "our DFT code", "energy_above_hull_meV_per_atom": 0, "magnetic_order": "ferromagnetic", "kind_of_order_is_decided_in_this_method": false}, "notes_on_the_results": {"notes": ["The highest energy at which Ba 5p holds most of the states is −11.07 eV, and the next band begins 6.55 eV above that.", "The remaining notes are on the crystal's structure and ground state.", "The crystal's relaxation began in space group I4/m with 10 atoms in the primitive cell, and didn't keep that symmetry.", "Its Eu has a moment of about 6 μB, which marks it as trivalent, or nearly so. The real trivalent ion has no moment in its ground state, since its orbital moment, which is left out here, cancels its spin. r²SCAN also puts its one empty majority-spin 4f level at or just above the Fermi level, which closes any real gap or makes it far too narrow."]}, "run_times": {"this_property": ["Our DFT code, r²SCAN single point with density of states, 2 runs (20 atoms, 108 k-points, 726-point k-mesh for the density of states, spin-polarised): 4.3 to 5.2 min each on 16 vCPUs (AMD EPYC).", "Of these, the runs added for the analysis of the shells (methods run: r²SCAN) used 83 vCPU-minutes.", "Of these, the runs added for the analysis of the band edges (methods run: r²SCAN) used 69 vCPU-minutes.", "A calculation may also rest on runs that weren't added for it."]}}